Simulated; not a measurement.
{"formula": "InGa5As4", "space_group": "R3m", "property": "Bader charges", "method": {"name": "r²SCAN+rVV10, with Bader's analysis of the density", "program": "our DFT code", "known_error": "In our tests on over 100 crystals, our DFT code's and VASP's mean charges of an element differed by 0.01 e in the median, and by about 0.3 e at most, in perchlorates, where our DFT code's match a calculation with all the electrons."}, "notes": ["Sites are numbered by element in the order of the structure's list, and are given only where an element's atoms differ by 0.05 e or more.", "A Bader charge is not an oxidation state: in a salt it's usually smaller, and in an alloy it also counts how the atoms share the space.", "Our own script averages the atoms' charges, and gives any maximum of the density on a bond between two like atoms of a non-metal or metalloid to those atoms.", "Electrons between the atoms, as in an electride, count as an atom's unless the density has a maximum there."], "structure": {"cell": {"a": 3.966, "c": 51.938}, "sites": [["In", "3a", 0, 0, 0], ["Ga", "3a", 0, 0, 0.0508], ["Ga", "3a", 0, 0, 0.24], ["Ga", "3a", 0, 0, 0.4475], ["Ga", "3a", 0, 0, 0.6363], ["Ga", "3a", 0, 0, 0.8437], ["As", "3a", 0, 0, 0.1931], ["As", "3a", 0, 0, 0.4006], ["As", "3a", 0, 0, 0.5897], ["As", "3a", 0, 0, 0.7968]], "relaxed_in": "r²SCAN+rVV10", "starting_structure": "a calculated one from the Materials Project"}, "values": {"mean_charges_e": {"In": 0.11, "Ga": 0.58, "As": -0.76}, "charges_of_unlike_sites_e": {"Ga1": 0.54, "Ga2": 0.76, "Ga3": 0.76, "Ga4": 0.1, "Ga5": 0.76}, "mean_basin_volumes_Å3": {"In": 30.4, "Ga": 18.4, "As": 28.3}}, "ground_state": {"method": "r²SCAN+rVV10", "program": "our DFT code", "energy_above_hull_meV_per_atom": 61, "magnetic_order": "none"}, "run_times": {"this_property": ["Our DFT code, r²SCAN+rVV10 single point with Bader charges (10 atoms, 400 k-points): 46 s on 4 vCPUs (AMD EPYC)."]}}